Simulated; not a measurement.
{"what": "The least recoil energy that knocks HfF off a surface, as in sputtering and in the ion step of plasma atomic layer etching", "surface": "bare amorphous HfO₂, then modified (O replaced by 2 F: 12 in the cell, or 10.0 per nm²)", "kick": "It's given to the group HfF, led by its Hf, along the outward normal. All its atoms get the same velocity, whereas a real collision usually hits one. Of a recoil of the Hf alone, only 90% would be the motion of the group as a whole, so its threshold could be quite different.", "series": "Other records change the material, its ending, the modifier, its coverage, the kicked atoms or the angle.", "method": "Born–Oppenheimer molecular dynamics in plane-wave PAW DFT, with r²SCAN in VASP, a cutoff of 400 eV and no dipole correction. It has Γ alone, Gaussian smearing of 0.08 eV, whose free energy it follows, and the PAW files F, H, Hf_pv and O.", "search": "The kicked atoms are given one common velocity, and the rest start still, at 0 K. Velocity Verlet moves them on VASP's forces, with no thermostat and a time step that keeps each move under about 0.1 Å. As bonds stretch, the electrons are solved again from spin-polarised starts, and a lower state is taken. A trial near the threshold then goes back to about where that state became the lower. The energy that it still gains is added to the outward motion of the kicked atoms and their ligands. A trial ends once the leading atom has turned back, or has come clear, with whatever it carries, by 2.5 Å more than the covalent radii's sum and at least 4 Å, or by 0.8 Å less once it's over the whole slab and pulled by under 0.2 eV/Å. One that does neither in 1.6 ps or 700 steps, or that nears the slab's next image, counts as not leaving. One that is clear counts as leaving if it has energy to spare. That is its kinetic energy along the normal, less the binding that remains and the numerical drift of the total energy, of which a hot molecule, or one with atoms that weren't kicked, is charged only its rise's share. The binding comes from the slab and the fragment calculated apart, each neutral and as it stands. Kicks are tried until one that takes it off and one that doesn't lie within 6%. That assumes that a stronger kick never does less, which can fail where the atom runs into others or can take them with it. Where that seemed likely, a weaker kick was tried too.", "limits": "This is one site and one direction, and counts only the first flight. What leaves is taken to be neutral, and the electrons stay in their lowest state that was found. Their total spin is free to change, which a real flight may be too quick for, and would then cost more. There are no vibrations, which would spread the threshold, and no spin–orbit coupling, which would lower it for a heavy open-shell atom. It isn't the ion energy at which sputtering begins, since an ion passes on only part of its energy, and that has to be turned outwards.", "check_against_measurements": "Three thresholds in r²SCAN were checked against electron-beam damage. A threshold's largest part is the energy to free an atom, which was checked by 24 elements' cohesive energies, without zero-point or spin–orbit terms. In r²SCAN those are a mean of 0.36 eV (6%) off, and the differences between elements 0.51 eV (25%), of which 94% have the right sign. The three thresholds meet the marks that were set beforehand, and those differences miss theirs, of 20%. Neither check has a surface of this sort, so it's unchecked.", "slab": "Hf₂₈F₂₄H₆O₄₇, over 119 Å². The slab was cut from a glass that the learned potential PET-MAD-S 1.6 quenched from the melt, and that r²SCAN+rVV10 relaxed to zero stress. Its lower part is held, and carries three split water molecules. That potential placed the water, and annealed the slab, and r²SCAN+rVV10 then chose among several forms. Of the surface before its modification: This is one patch of 1.2 nm² of one glass, whose sites differ from each other and from other patches'. The modified layer is the lowest, in r²SCAN+rVV10 in our DFT code, of those that learned potentials proposed after 13,508 trial structures. A plasma leaves a layer that is less ordered, and often thicker. Its lattice is r²SCAN+rVV10's, from our DFT code. Its free atoms were relaxed in r²SCAN in VASP, to a largest force of 0.04 eV/Å.", "threshold_in_r²SCAN": {"eV": 8.69, "between_eV": [8.259, 8.713], "found": "where the spare energy vanishes, by interpolation", "the_Hf_leaves_just_above_it_as": "Hf₂F₈", "note": "After a kick of 8.259 eV, Hf₂F₈ comes clear, but too slowly along the normal to get away. It then still has 0.6 eV of sideways motion, and wasn't followed further, so it might bounce off, and a kick under this threshold remove it in the end."}, "the_kicked_atoms": {"about": "In r²SCAN, before the kick. Bonds are judged by distance, up to 1.25 times the covalent radii's sum, but none is counted between a compound's cations, and only one for an H on a non-metal. Bader's charges scatter by about 0.1 e between like atoms.", "kicked_mass_Da": 197.5, "depth_of_the_Hf_under_the_highest_atom_Å": 2.32, "bonds_to_the_rest_Å": {"Hf–O": [2.11], "Hf–F": [2.01, 2.12, 2.17, 2.19, 2.2, 2.74]}, "bonds_within_the_group_Å": {"Hf–F": [1.88]}, "Bader_charges_e": {"the_kicked_Hf": 2.82, "the_whole_group": 2.17, "mean_of_the_atoms_that_hold_it": {"F": -0.73, "O": -1.26}}, "the_slab's_gap_on_these_k_points_eV": 4.59}, "frozen_removal_energy": {"about": "The energy to take the kicked atoms far away with every atom frozen, theirs and the slab's, as single points on the r²SCAN structure. The slab and the free atoms are each neutral, and each the lowest that a few starting spins led to. The other methods start from r²SCAN's electronic states, and only rVV10 has long-range dispersion. Nothing relaxes, so it's more than a desorption energy.", "eV": {"r²SCAN": 22.29, "r²SCAN+rVV10": 22.62, "PBEsol": 21.45, "RPBE": 19.41, "HSE06": 22.66}, "the_methods": "agree that it costs energy", "spread_eV": 3.25, "spread_%_of_r²SCAN's": 14.6, "moments_in_r²SCAN_μB": {"free HfF": 1, "the slab that is left": 2.99}}, "trials_in_r²SCAN": [{"kick_eV": 7.02, "outcome": "Hf₂F₈ comes clear, but would fall back", "after_fs": 1277, "steps_calculated": 427, "highest_rise_of_the_group's_centre_Å": 7.07, "binding_that_remains_eV": 0.07, "spare_eV": -0.03, "drift_of_the_total_energy_%_of_the_kick": 27.0}, {"kick_eV": 7.406, "outcome": "Hf₂F₈ hadn't come clear when the time ran out, though any bonds to the slab were stretched far or broken", "after_fs": 1603, "steps_calculated": 536, "highest_rise_of_the_group's_centre_Å": 6.72, "drift_of_the_total_energy_%_of_the_kick": 37.2}, {"kick_eV": 7.828, "outcome": "Hf₂F₈ comes clear, but would fall back", "after_fs": 1367, "steps_calculated": 457, "highest_rise_of_the_group's_centre_Å": 6.79, "binding_that_remains_eV": 0.03, "spare_eV": -0.23, "drift_of_the_total_energy_%_of_the_kick": 32.3}, {"kick_eV": 8.259, "outcome": "Hf₂F₈ comes clear, but would fall back", "after_fs": 1229, "steps_calculated": 411, "highest_rise_of_the_group's_centre_Å": 6.91, "binding_that_remains_eV": 0.05, "spare_eV": -0.2, "drift_of_the_total_energy_%_of_the_kick": 28.1}, {"kick_eV": 8.713, "outcome": "Hf₂F₈ leaves", "after_fs": 1001, "steps_calculated": 335, "highest_rise_of_the_group's_centre_Å": 6.69, "binding_that_remains_eV": 0.02, "spare_eV": 0.01, "drift_of_the_total_energy_%_of_the_kick": 23.1}, {"kick_eV": 9.192, "outcome": "Hf₂F₈ leaves", "after_fs": 938, "steps_calculated": 314, "highest_rise_of_the_group's_centre_Å": 6.8, "binding_that_remains_eV": 0.07, "spare_eV": 0.07, "drift_of_the_total_energy_%_of_the_kick": 20.0}, {"kick_eV": 9.698, "outcome": "Hf₂F₈ leaves", "after_fs": 1028, "steps_calculated": 344, "highest_rise_of_the_group's_centre_Å": 8.49, "binding_that_remains_eV": 0.07, "spare_eV": 0.11, "drift_of_the_total_energy_%_of_the_kick": 19.6}, {"kick_eV": 12.21, "outcome": "HfF₄ leaves", "after_fs": 275, "steps_calculated": 94, "highest_rise_of_the_group's_centre_Å": 5.05, "binding_that_remains_eV": 0.07, "spare_eV": 2.14, "drift_of_the_total_energy_%_of_the_kick": 5.2}, {"kick_eV": 18.91, "outcome": "HfF₄ leaves", "after_fs": 197, "steps_calculated": 84, "highest_rise_of_the_group's_centre_Å": 5.41, "kinetic_energy_along_the_normal_eV": 7.12, "binding_that_remains_eV": 0.09, "spare_eV": 6.64, "drift_of_the_total_energy_%_of_the_kick": 2.9}, {"kick_eV": 31.51, "outcome": "HfF₄ leaves", "after_fs": 114, "steps_calculated": 75, "highest_rise_of_the_group's_centre_Å": 4.58, "kinetic_energy_along_the_normal_eV": 18.78, "binding_that_remains_eV": 0.05, "spare_eV": 18.34, "drift_of_the_total_energy_%_of_the_kick": 1.8}], "the_slowest_flight_that_left": {"about": "In r²SCAN, after the kick of 8.713 eV. The rise, the kinetic energy and the pull are along the normal, for the centre of mass of the kicked atoms with any ligands that hung on them, less any that have broken away. Their moment is that within the PAW spheres, which hold only part of it.", "columns": ["fs", "rise_Å", "kinetic_energy_eV", "the_cell's_potential_energy_eV", "pull_back_eV_per_Å", "moment_μB"], "rows": [[20.04, 0.56, 6.99, 1.55, 4.78, 0.0], [41.04, 1.06, 4.63, 2.66, 4.05, 0.0], [65.04, 1.52, 3.29, 3.48, 2.03, 0.0], [95.04, 2.02, 2.3, 4.26, 1.56, 0.0], [131.04, 2.52, 1.75, 5.12, 1.9, 0.0], [176.04, 3.0, 0.67, 6.02, 0.0], [263.04, 3.51, 5.52, -1.33, 0.0], [362.03, 4.0, 0.43, 6.09, 0.03, 0.0], [422.03, 4.5, 0.72, 5.89, 2.55, 0.0], [503.03, 5.01, 0.17, 5.74, 1.03, 0.0], [617.02, 5.51, 0.15, 6.11, 0.18, 0.0], [728.02, 6.02, 0.49, 6.24, -0.55, 0.0], [860.02, 6.5, 0.08, 6.38, 0.75, 0.0]], "hardest_pull_eV_per_Å": 5.0, "at_a_rise_of_Å": 0.71, "as_Hf₂F₈_comes_clear": {"angle_from_the_normal_deg": 46, "kinetic_energy_of_its_sideways_motion_eV": 0.53, "kinetic_energy_of_its_rotation_and_vibration_eV": 1.69, "kinetic_energy_of_the_slab_eV": 1.35, "largest_move_of_an_atom_of_the_slab_Å": 2.03}}, "tests_of_the_method": {"The frozen removal energy in r²SCAN on a shifted 2×2 mesh": {"eV": 22.3, "difference_eV": 0.0, "difference_%": 0.0}}, "structure": {"about": "In Å, with atoms counted from 0.", "cell": [[11.045, 0.0, 0.0], [-0.301, 10.819, 0.0], [0.0, 0.0, 26.7]], "symbols": ["O", "O", "O", "Hf", "Hf", "O", "O", "O", "Hf", "O", "Hf", "Hf", "O", "O", "O", "O", "O", "Hf", "O", "Hf", "Hf", "O", "O", "O", "O", "O", "O", "Hf", "O", "O", "Hf", "O", "Hf", "Hf", "O", "Hf", "O", "O", "O", "Hf", "O", "H", "H", "O", "H", "H", "O", "H", "H", "O", "Hf", "O", "O", "O", "O", "O", "Hf", "Hf", "O", "Hf", "O", "O", "O", "Hf", "O", "Hf", "Hf", "Hf", "Hf", "Hf", "O", "O", "O", "F", "F", "F", "F", "F", "F", "F", "F", "O", "F", "F", "F", "F", "O", "Hf", "Hf", "O", "Hf", "Hf", "O", "F", "F", "F", "F", "F", "F", "F", "F", "F", "F", "F", "F"], "positions": [[4.261, 1.958, 4.916], [9.528, 8.735, 4.066], [10.165, 4.413, 4.75], [1.026, 4.792, 4.981], [-0.088, 9.996, 4.558], [4.146, 7.474, 2.655], [6.901, 8.256, 4.61], [1.971, 3.436, 3.627], [3.057, 7.979, 4.209], [5.046, 4.194, 6.951], [2.333, 1.742, 4.914], [5.618, 2.347, 6.356], [9.872, 0.572, 5.287], [7.57, 2.533, 5.751], [1.544, 9.102, 3.87], [0.983, 5.385, 6.872], [2.018, 6.307, 4.3], [8.725, 8.243, 5.782], [9.403, 6.454, 6.39], [8.717, 4.309, 6.109], [5.617, 9.168, 6.042], [10.53, 9.066, 6.431], [4.279, 2.08, 8.061], [5.564, 0.263, 6.567], [1.72, 0.124, 5.932], [3.958, 7.954, 6.117], [6.887, 7.56, 6.973], [8.797, 1.012, 6.78], [7.66, 9.826, 6.836], [9.74, 2.813, 7.216], [-0.152, 6.857, 7.828], [7.726, 4.499, 7.956], [0.732, 10.249, 7.7], [0.517, 3.438, 7.92], [1.548, 3.061, 6.13], [6.206, 5.764, 7.69], [1.466, 8.172, 7.661], [6.846, 1.814, 8.203], [5.192, 9.052, 8.168], [3.387, 7.977, 8.179], [6.962, 5.309, 5.578], [6.879, 6.044, 4.958], [6.892, 8.544, 3.691], [1.034, 0.885, 3.479], [0.503, 1.544, 3.021], [2.618, 3.776, 3.006], [4.565, 9.685, 4.312], [4.377, 10.627, 4.22], [3.936, 6.808, 2.0], [4.213, 6.156, 8.311], [4.022, 3.983, 8.799], [9.411, 8.072, 8.736], [9.989, 0.188, 8.246], [10.349, 5.03, 8.688], [5.733, 4.357, 9.621], [2.828, 10.222, 8.551], [5.147, 0.327, 8.648], [7.404, 8.666, 8.764], [1.059, 1.429, 8.322], [7.386, 3.257, 9.528], [6.876, 6.822, 9.419], [0.398, 9.842, 9.814], [4.442, 0.35, 10.554], [10.817, 1.087, 9.928], [8.313, 4.641, 10.713], [10.37, 4.858, 10.704], [10.177, 8.371, 10.708], [7.539, 6.504, 11.337], [7.849, 9.828, 12.615], [5.287, 1.041, 12.365], [9.565, 6.609, 11.528], [0.279, 3.079, 9.96], [8.05, 8.597, 10.784], [6.305, 2.035, 10.792], [6.69, 10.441, 9.532], [9.761, 9.014, 12.654], [1.175, 2.4, 13.776], [3.404, 1.701, 12.584], [8.043, 9.999, 14.464], [5.289, 0.613, 14.192], [7.169, 11.767, 12.639], [1.394, 1.003, 11.194], [9.26, 10.798, 11.228], [8.976, 2.066, 10.018], [10.498, 3.314, 12.156], [2.095, 4.51, 8.815], [0.461, 6.902, 9.93], [4.769, 5.153, 12.874], [2.363, 10.201, 10.689], [2.965, 8.159, 10.192], [1.646, 2.898, 12.033], [2.079, 6.723, 11.293], [12.219, 4.977, 11.61], [7.417, 7.819, 13.009], [4.943, 5.502, 14.682], [3.185, 6.641, 12.984], [3.069, 4.096, 13.063], [3.375, -0.913, 12.469], [6.85, 5.189, 12.789], [3.637, 5.433, 10.853], [3.205, 3.015, 10.47], [5.844, 9.876, 12.16], [5.392, 3.188, 12.755], [5.462, 6.751, 11.755], [0.98, 8.321, 11.97]], "held_atoms": [0, 1, 2, 3, 4, 5, 6, 7, 8, 9, 10, 11, 12, 13, 14, 15, 16, 17, 18, 19, 20, 21, 22, 23, 24, 25, 26, 27, 28, 29, 30, 31, 32, 33, 34, 35, 36, 37, 38, 39, 40, 41, 42, 43, 44, 45, 46, 47, 48], "kicked_atoms": [69, 79], "direction_of_the_kick": [0, 0, 1], "moves_of_over_0.2_Å_by_the_end_of_the_trial_at_8.713_eV": {"Hf 65": [0.06, 0.3, 0.02], "Hf 66": [-0.32, 0.06, 0.0], "Hf 67": [-0.18, -0.16, -0.12], "Hf 68": [1.28, 0.92, 4.01], "Hf 69": [5.9, -2.52, 6.91], "O 70": [-0.24, 0.02, 0.14], "O 71": [-0.14, 0.13, 0.07], "O 72": [-0.2, -0.13, 0.01], "F 73": [0.39, 0.34, 0.45], "F 75": [-0.17, 1.55, -1.31], "F 76": [1.09, 0.51, -0.34], "F 77": [7.97, -5.13, 6.6], "F 78": [2.52, 1.66, 1.53], "F 79": [7.41, -1.03, 4.63], "F 80": [2.58, -0.79, 6.0], "O 81": [0.2, 0.11, -0.04], "F 82": [-1.68, 0.93, 5.63], "F 84": [0.18, 0.23, 0.19], "O 86": [-0.1, 0.15, 0.12], "Hf 87": [-0.04, 1.17, 0.59], "Hf 90": [-0.08, 0.24, -0.31], "Hf 91": [-0.11, 0.53, 0.28], "O 92": [0.15, 0.29, -0.01], "F 93": [1.33, 1.62, 2.29], "F 94": [0.79, 1.32, 0.35], "F 95": [-0.34, 0.47, 0.55], "F 96": [1.05, 0.59, 1.07], "F 97": [-0.45, -0.55, -0.04], "F 98": [-0.61, 0.0, -0.23], "F 99": [0.26, 0.81, 0.62], "F 100": [0.09, 0.14, 0.14], "F 101": [4.44, -0.93, 5.04], "F 102": [5.51, -4.61, 8.36], "F 103": [0.56, 0.85, 0.62], "F 104": [-0.61, 0.12, 0.15]}}, "run_times": ["r²SCAN relaxation in VASP (105 atoms): 699 s on 32 vCPUs (Intel Xeon).", "single point in VASP (r²SCAN), 13 runs (95 to 105 atoms): 125 to 1,675 s each on 32 vCPUs (AMD EPYC, Intel Xeon).", "single points of a free atom or molecule in VASP, in several spin states (r²SCAN), 10 runs (2 to 10 atoms): 167 to 1,631 s each on 16 vCPUs (AMD EPYC, Intel Xeon).", "a leg of a r²SCAN trajectory in VASP, 43 runs (105 atoms): 257 to 4,875 s each on 32 vCPUs (AMD EPYC, Intel Xeon).", "single points in VASP (r²SCAN, r²SCAN+rVV10, PBEsol, RPBE), 2 runs (103 to 105 atoms): 135 to 894 s each on 32 vCPUs (AMD EPYC).", "single points of a free atom or molecule in VASP, in several spin states (r²SCAN, r²SCAN+rVV10, PBEsol, RPBE) (2 atoms): 152 s on 16 vCPUs (Intel Xeon).", "r²SCAN single point in VASP, with Bader's charges by critic2 (105 atoms): 156 s on 32 vCPUs (AMD EPYC).", "single points in VASP (r²SCAN, HSE06), 2 runs (103 to 105 atoms): 863 to 3,008 s each on 32 vCPUs (Intel Xeon).", "single points of a free atom or molecule in VASP, in several spin states (r²SCAN, HSE06) (2 atoms): 155 s on 16 vCPUs (Intel Xeon)."]}